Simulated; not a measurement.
{"film": "amorphous Ga–Zn oxide (Ga:Zn = 1:2)", "defect": "one H in an oxygen vacancy", "method": "Plane-wave PAW DFT in VASP 6.6.1, with the potentials In_d, Ga_d_GW, Zn, O and H, at 450 eV, in a periodic amorphous cell of about 72 metal atoms, made self-consistent at the one k-point (¼, ¼, ¼). Each run begins with a rough one in PBEsol, which in a charged cell gives a BRMIX warning, as it starts from neutral atoms. Every run is a single point at a structure that r²SCAN relaxed in our DFT code, in a cell that a learned potential had quenched. A defect's structure is a minimum from a search about one site. It needn't be the lowest there, nor its charge the stable one. The cell has one defect for about 100 O, and a uniform background cancels any charge. Its O are matched to the perfect film's by the least movement, which also names any vacant site, and a distance from the defect is from the nearest of that site and its H. r²SCAN and LAK are meta-GGAs, and HSE06 is a screened hybrid. A hyperfine coupling, as ESR or ENDOR sees it, is between the cell's one unpaired electron and a nucleus, with the atoms at rest, scalar relativity and no spin–orbit coupling. It has an isotropic (Fermi contact) part and a dipolar one, and its principal values include both. The core's polarisation is included for O, and left out for the metals. The nuclear g-factors are 5.586 for ¹H, −0.758 for ¹⁷O, 1.231 for ¹¹⁵In, 1.344 for ⁶⁹Ga and 0.350 for ⁶⁷Zn, from PySCF's table. An atom's spin is that within its own sphere, so the atoms' spins add up to less than one, and H's small sphere holds only about 37% of a neutral H atom's. The spread is the share of the atoms over which the spin lies, by the participation ratio of their spins' sizes. The pattern's standard deviation is that in field of all the ESR lines together, resolved splittings included, from the couplings of all the cell's In, Ga and H, taken as those isotopes, over all directions, at a g of 2 and in a much greater field. It isn't one line's width, and where one nucleus gives most of it, ESR may see separate lines. In, Ga and Zn count as bonded to O within 2.65, 2.35 and 2.5 Å, and to H within 2.45, 2.2 and 2.25, and H to O within 1.3.", "film's_making": "The film is modelled by 7 cubic, periodic and stoichiometric cells of 156 atoms, with no surface and no hydrogen of their own. A learned potential cooled each from a melt, at 30 K/ps from 1,900 to 700 K, at no pressure. Most compositions were cooled more slowly, but those like this one then tend to crystallise. 1 more of this film's cells was dropped for beginning to crystallise. r²SCAN relaxed the cells to zero pressure, though a cube keeps a shear stress of about 1 GPa, and aged them: it put a vacancy (neutral, and +2) or a proton at each O, or a hydride beside each metal atom, relaxed, undid that and relaxed again, and kept any form that was over 0.04 eV lower with no O–O or metal–metal bond. A wider search can still find lower ones. A sputtered or ALD film isn't made so, and its structure may differ.", "known_errors": "Such a form is almost never the stable one, and many sites have none. Of about 2,100, 99% lay over the mean of the two neighbouring charges in HSE06, and a neutral H atom by 1.7 to 3.2 eV. In eight small radicals in r²SCAN, each element's largest principal values were on average within 3% of those of PySCF with all electrons. In another, whose spin lies in a p orbital of O, r²SCAN's isotropic part there was 50% too large, and HSE06's 4%. At a Zn with spin in its d shell, the core's term that is left out can exceed the isotropic coupling. In six defects' cells in r²SCAN, four k-points moved the largest isotropic coupling by at most 3%, though in three the gap closed, so a larger cell, which wasn't tried, might not hold the electron so. LAK's and HSE06's values are at r²SCAN's structure, and would differ at their own. No second code has repeated a film.", "lab_check": "Against the largest principal values at ten nuclei, of interstitial Zn in ZnSe, H in CaF₂, muonium in MgO and the radicals ZnH, GaO and InO, HSE06's median miss was 5%, with eight within 30%, which passes our bars of 15% and three quarters. r²SCAN's was 5%, and LAK's 6%. But the only Ga and In among them, in GaO and InO, were 46 and 68% too small in HSE06, 30 and 44% in r²SCAN, and 10 and 12% in LAK. We found no measured coupling of a vacancy, or in a film.", "series": "Hyperfine couplings: single H atoms in oxygen vacancies in amorphous Ga–Zn oxide (Ga:Zn = 1:2)", "cell": {"name": "cell 4, site 75", "atoms_with_no_defect": "Ga24 Zn48 O84", "side_Å": 12.56, "film's_density_g/cm³": 5.14}, "charge": "0", "hydrogen_is": "H on metal", "metals_about_the_vacant_site_in_the_perfect_film": "Ga3", "atoms_within_4_Å_of_the_defect_or_described_below,_by_their_numbers_in_this_cell,_xyz_in_Å": "the vacant site: -1.34 0.06 -0.58; H 155: 0.00 0.00 0.00; Ga 6: -0.98 0.15 1.26; Ga 3: -0.91 1.36 -1.62; O 89: -2.78 0.17 0.66; Ga 10: -3.49 -0.78 -0.80; O 142: -0.89 -1.44 2.14; O 139: -0.37 1.66 2.13; Zn 56: 1.00 2.42 0.96; Zn 51: -0.03 -2.68 0.93; O 114: 0.03 2.76 -0.74; O 79: -0.18 0.65 -3.14; O 92: 2.54 1.18 0.76; Zn 40: 2.62 -0.68 1.11; O 74: -2.37 2.45 -2.22; O 72: -3.80 -0.09 -2.52; O 87: -0.01 -3.01 -0.97; O 130: -3.30 -2.52 -1.36; O 124: 1.90 -2.29 1.78; Zn 45: -1.61 -3.33 -1.94; Ga 18: -4.53 0.70 1.21; Zn 57: -1.17 -0.64 -4.32; O 122: -5.18 -0.52 -0.08; Zn 35: -3.98 2.97 -1.03; Ga 14: -2.25 4.09 -3.21; Ga 8: 1.22 1.06 -4.33", "about_this_form": ["In r²SCAN this form's highest filled level lies over the conduction edge or within 0.3 eV of it, so in a larger cell the band may take its electrons."], "electrons": "one more than O²⁻, OH⁻, H⁻ and H₂ need", "spin's_spread": {"r²SCAN": 0.035, "LAK": 0.034, "HSE06": 0.029}, "atom_with_the_most_spin_in_its_sphere": {"r²SCAN": "Ga 3", "LAK": "Ga 3", "HSE06": "Ga 3"}, "nuclei,_which_are_any_H_and_the_atoms_with_the_most_spin_or_contact_density": [{"nucleus": "¹H of atom 155", "neighbours_(and_how_many_O_each_metal_has)": "Ga at 1.60 Å (3 O); nearest O at 2.73 and 2.73 Å", "spin_in_s,_p_and_d": {"r²SCAN": "0.024 0.002 0.000", "LAK": "0.022 0.002 0.000", "HSE06": "0.021 0.002 0.000"}, "isotropic_coupling_MHz": {"r²SCAN": 94, "LAK": 89, "HSE06": 84}, "principal_values_MHz": {"r²SCAN": [89, 90, 104], "LAK": [83, 85, 100], "HSE06": [77, 79, 95]}}, {"nucleus": "⁶⁹Ga of atom 3", "neighbours": "O at 1.83, 1.90 and 1.91 Å; nearest metal Ga at 3.12 Å", "from_the_defect_Å": 1.72, "in_the_perfect_film": "O at 1.80, 1.84, 1.87 and 1.88 Å; nearest metal Zn at 3.14 Å", "moved_from_there_Å": 0.12, "spin_in_s,_p_and_d": {"r²SCAN": "0.153 0.100 0.002", "LAK": "0.162 0.103 0.000", "HSE06": "0.166 0.104 0.005"}, "isotropic_coupling_MHz": {"r²SCAN": 3052, "LAK": 3255, "HSE06": 3274}, "principal_values_MHz": {"r²SCAN": [2990, 2992, 3173], "LAK": [3187, 3189, 3390], "HSE06": [3209, 3210, 3404]}}, {"nucleus": "¹⁷O of atom 79", "neighbours_(and_how_many_O_each_metal_has)": "Ga at 1.83 Å (3 O), Ga at 1.88 Å (5 O), Zn at 2.01 Å (4 O)", "from_the_defect_Å": 2.88, "in_the_perfect_film": "Ga at 1.80 Å (4 O), Ga at 1.88 Å (5 O), Zn at 2.02 Å (4 O)", "moved_from_there_Å": 0.07, "spin_in_s,_p_and_d": {"r²SCAN": "0.010 0.035 0.000", "LAK": "0.010 0.040 0.000", "HSE06": "0.011 0.035 0.000"}, "isotropic_coupling_MHz": {"r²SCAN": -91, "LAK": -90, "HSE06": -96}, "principal_values_MHz": {"r²SCAN": [-83, -84, -105], "LAK": [-83, -83, -105], "HSE06": [-88, -88, -111]}}, {"nucleus": "¹⁷O of atom 74", "neighbours_(and_how_many_O_each_metal_has)": "Ga at 1.91 Å (3 O), Ga at 1.92 Å (4 O), Zn at 2.03 Å (5 O), Zn at 2.07 Å (4 O)", "from_the_defect_Å": 3.08, "in_the_perfect_film": "Ga at 1.88 Å (4 O), Ga at 1.92 Å (4 O), Zn at 2.07 Å (4 O), Zn at 2.11 Å (5 O)", "moved_from_there_Å": 0.03, "spin_in_s,_p_and_d": {"r²SCAN": "0.010 0.025 0.000", "LAK": "0.010 0.028 0.000", "HSE06": "0.011 0.025 0.000"}, "isotropic_coupling_MHz": {"r²SCAN": -96, "LAK": -94, "HSE06": -102}, "principal_values_MHz": {"r²SCAN": [-91, -91, -106], "LAK": [-89, -89, -105], "HSE06": [-96, -96, -113]}}, {"nucleus": "⁶⁹Ga of atom 6", "neighbours": "O at 1.82, 1.85 and 1.89 Å; H at 1.60 Å; nearest metal Zn at 3.01 Å", "from_the_defect_Å": 1.6, "in_the_perfect_film": "O at 1.82, 1.84, 1.84 and 1.90 Å; nearest metal Ga at 2.93 Å", "moved_from_there_Å": 0.3, "spin_in_s,_p_and_d": {"r²SCAN": "0.003 0.012 0.004", "LAK": "0.003 0.012 0.004", "HSE06": "0.003 0.013 0.005"}, "isotropic_coupling_MHz": {"r²SCAN": 64.7, "LAK": 58.2, "HSE06": 66.4}, "principal_values_MHz": {"r²SCAN": [51.6, 54.8, 87.7], "LAK": [44.3, 48.6, 81.8], "HSE06": [53.2, 56.1, 89.8]}}, {"nucleus": "⁶⁹Ga of atom 14", "neighbours": "O at 1.86, 1.88, 1.88 and 1.92 Å; nearest metal Zn at 2.80 Å", "from_the_defect_Å": 4.9, "in_the_perfect_film": "O at 1.86, 1.87, 1.87 and 1.92 Å; nearest metal Zn at 2.83 Å", "moved_from_there_Å": 0.03, "spin_in_s,_p_and_d": {"r²SCAN": "0.010 0.005 0.001", "LAK": "0.009 0.005 0.001", "HSE06": "0.009 0.005 0.001"}, "isotropic_coupling_MHz": {"r²SCAN": 193, "LAK": 174, "HSE06": 169}, "principal_values_MHz": {"r²SCAN": [189, 190, 201], "LAK": [170, 171, 183], "HSE06": [165, 166, 177]}}, {"nucleus": "⁶⁹Ga of atom 8", "neighbours": "O at 1.86, 1.88, 1.89, 1.94 and 2.14 Å; nearest metal Zn at 2.94 Å", "from_the_defect_Å": 4.63, "in_the_perfect_film": "O at 1.86, 1.88, 1.91, 1.94 and 2.13 Å; nearest metal Ga at 2.95 Å", "moved_from_there_Å": 0.05, "spin_in_s,_p_and_d": {"r²SCAN": "0.008 0.005 0.001", "LAK": "0.007 0.006 0.001", "HSE06": "0.007 0.006 0.001"}, "isotropic_coupling_MHz": {"r²SCAN": 157, "LAK": 144, "HSE06": 144}, "principal_values_MHz": {"r²SCAN": [153, 153, 165], "LAK": [140, 140, 152], "HSE06": [140, 140, 152]}}, {"nucleus": "⁶⁹Ga of atom 10", "neighbours": "O at 1.83, 1.86, 1.88 and 1.89 Å; nearest metal Ga at 2.71 Å", "from_the_defect_Å": 2.32, "in_the_perfect_film": "O at 1.86, 1.93, 1.96, 2.00 and 2.03 Å; nearest metal Ga at 2.79 Å", "moved_from_there_Å": 0.29, "spin_in_s,_p_and_d": {"r²SCAN": "0.006 0.004 0.003", "LAK": "0.004 0.002 0.003", "HSE06": "0.005 0.005 0.003"}, "isotropic_coupling_MHz": {"r²SCAN": 119, "LAK": 95, "HSE06": 98}, "principal_values_MHz": {"r²SCAN": [114, 115, 129], "LAK": [89, 91, 104], "HSE06": [92, 94, 109]}}], "ESR_pattern's_standard_deviation_mT": {"whole": {"r²SCAN": 122.5, "LAK": 130.5, "HSE06": 131.2}, "without_the_nucleus_that_adds_most": {"r²SCAN": 11.7, "LAK": 10.4, "HSE06": 10.3}}, "run_times": ["r²SCAN single point with spin, and hyperfine couplings, in VASP (156 atoms): 1,438 s on 16 vCPUs (AMD EPYC).", "LAK single point with spin, and hyperfine couplings, in VASP (156 atoms): 2,627 s on 16 vCPUs (Intel Xeon).", "HSE06 single point with spin, and hyperfine couplings, in VASP (156 atoms): 3,594 s on 32 vCPUs (AMD EPYC)."]}